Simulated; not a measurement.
{"formula": "NaSbS2", "space_group": "C2/c", "property": "point defect", "of": {"defect": "Sb vacancy"}, "method": {"name": "r²SCAN supercell at one k-point, searched from several starting structures in PBEsol, corrected for its size, and set against HSE06's band edges", "program": "VASP 6.6.1, with our DFT code for the band edges and the permittivity, and pydefect 0.10.1 for the correction", "known_error": "This sort of defect wasn't checked systematically, but donors' levels deeper than 0.1 eV were 0.4 eV from measured ones on average, and anion vacancies' 0.6 eV; formation energies were 0.5 eV off for Schottky and Frenkel pairs, nearly all in halides, and a like calculation of neutral oxygen vacancies was 0.8 eV off."}, "notes": ["Charges from +1 to −3 were calculated, in a supercell of 48 atoms whose images lie 10.8 Å apart. There, at one mean-value k-point, away from Γ, VASP relaxed 30 defect structures with PBEsol, and then, with r²SCAN, the best at each charge that the defect held. A relaxation stops, often at its first step in the second functional, once it is predicted to gain under 4 meV more in the first or 8 meV in the second, and that gain is counted. One that runs out of steps may have up to 50 meV left. The size correction (after Kumagai and Oba) uses a static permittivity of 9 to 54 by axis.", "At a charge of −1 or above, the vacancy's holes can bond the anions around it in many ways. So further starting structures brought those anions together, or moved one towards the empty site. The most promising new structures, if any, were also relaxed in r²SCAN, and count where it finds them clearly lower. A still lower one isn't ruled out.", "The remaining notes are on the crystal's structure and ground state.", "The gap in r²SCAN is typically 20 to 30% too narrow, by our tests."], "caution": "Some of these results are doubtful; see the notes after them.", "values": {"host_band_gap_eV": 1.57, "stable_charges": [1, -3], "further_charges_may_be_stable": true, "transition_levels": [{"charges": "+1/-3", "above_valence_band_eV": 0.39, "below_conduction_band_eV": 1.18}], "formation_energy_with_fermi_level_at_valence_band_top_eV": {"+1": 0.62, "-1": 1.48, "-3": 2.18}, "formation_energy_with_fermi_level_in_mid_gap_eV": -0.18, "growth_for_these_energies": {"favours_the_defect": "most", "chemical_potentials_from_elements_at_0_K_eV": {"Sb": -1.09}, "in_equilibrium_with": ["elemental S", "solid Na₃SbS₄"]}, "opposite_growth": {"chemical_potentials_from_elements_at_0_K_eV": {"Sb": 0.0}, "in_equilibrium_with": ["elemental Sb"], "adds_to_formation_energy_eV": 1.09}}, "structure": {"cell": {"a": 8.285, "b": 8.328, "c": 6.863, "beta": 124.58}, "sites": [["Na", "4e", 0, 0.1343, 0.25], ["Sb", "4e", 0, 0.6015, 0.25], ["S", "8f", 0.2213, 0.4114, 0.2407]], "relaxed_in": "r²SCAN", "starting_structure": "a measured one from the Crystallography Open Database"}, "ground_state": {"method": "r²SCAN", "program": "our DFT code", "energy_above_hull_meV_per_atom": 0, "magnetic_order": "none"}, "notes_on_the_results": {"notes": ["Aligned by the mean electrostatic potential, HSE06's valence-band top lies 0.24 eV below r²SCAN's, and its conduction-band bottom 0.16 eV above r²SCAN's, whose gap is 1.18 eV with the supercell's settings. These values leave out spin–orbit coupling, which narrows the ground state's gap by 0.05 eV. Unless it is said below, a deep level stays put while those edges move, so its depth changes by that edge's shift.", "The level (+1/−3) takes more than one electron at once (negative U), and there the charge 0 lies 0.45 eV higher by a hydrogen-like estimate, −1 lies 0.08 eV higher and −2 lies 0.22 eV higher by a hydrogen-like estimate.", "At a charge of −3, its 4 nearest S (at first 2.45 to 2.78 Å away) move by up to 0.7 Å outwards and 0.1 Å inwards. At a charge of +1, one S atom nearby moves 2.2 Å, into the empty site, and then has 2 S at 2.08 to 2.11 Å.", "At a charge of −1 it or the atoms near it can rearrange, but the best such structure that was found misses being stable by 0.08 eV where it comes nearest: one S atom nearby moves 2.7 Å, into the empty site, and then has 1 S at 2.06 Å.", "With the Fermi level less than 0.85 eV below the conduction-band bottom its energy is below zero, so it would form until it had pushed the Fermi level back.", "The size correction reaches 1.6 eV, so the energy at a charge of −3 is less sure. Only the nearest neighbours are listed, so longer bonds may be left out.", "The remaining notes are on the crystal's structure and ground state.", "The crystal's relaxation began in space group P-1 with 8 atoms in the primitive cell, and ended within 0.03 Å of the higher symmetry of space group C2/c."]}, "run_times": {"this_property": ["Our DFT code, r²SCAN single point, 2 runs (8 atoms): 5 s (4×4×4 k-mesh) and 21 s (240 k-points) on 4 vCPUs (Intel Xeon 6975P-C).", "Our DFT code, r²SCAN single point with band energies, 2 runs (8 atoms): 7 s (100 k-points, bands at 4 k-points) and 15 s (4×4×4 k-mesh, bands at 198 k-points) on 4 vCPUs (Intel Xeon 6975P-C).", "Our DFT code, HSE06 single point with band energies (8 atoms, 100 k-points, bands at 2 k-points): 1.7 min on 16 vCPUs (AMD EPYC).", "Our DFT code, r²SCAN DFPT Γ-point phonons, permittivity and Born charges with their ground state (8 atoms, 150 k-points, 448-point k-mesh for the density and further k-points of its own for the field's response): 2.0 min on 16 vCPUs (AMD EPYC).", "pydefect, finite-size charge corrections, 34 runs: 2 to 3 s each on 4 vCPUs (AMD EPYC), summing to 90 s.", "Its runs, timed or not, include those on the perfect crystal, and any on an element, but not those behind its hull of competing phases."]}}